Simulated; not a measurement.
{"property": "XPS core-level shifts at a defect", "host": "rhombohedral LaAlO₃", "formula": "LaAlO3", "space_group": "R-3c", "defect": "Hf on a site of Al next to Si on a site of Al", "symbol": "Hf_Al–Si_Al(+2)", "charge": 2, "series": ["Core-level shifts of Hf in rhombohedral LaAlO₃", "Core-level shifts of Si in rhombohedral LaAlO₃", "Core-level shifts of the host's atoms around a guest on a site of Al next to Si on a site of Al in rhombohedral LaAlO₃"], "method": "Every value is calculated by DFT, and not measured, in the plane-wave PAW program VASP 6.6.1. The cell has 160 sites, on a lattice from r²SCAN in our DFT code, with one mean-value k-point, a cutoff of 410 eV and the PAW files Al_GW, Hf_sv_GW, La, O and Si_GW. The start is the lowest state of this charge in an earlier search of many sites, shapes and spins, in r²SCAN and HSE06. Its relaxation is in the meta-GGA r²SCAN, as a closed shell. That state's bonds, charges and core levels are used to choose at most three atoms, within 5.5 Å of the defect. On that structure, r²SCAN, the screened hybrid HSE06 and the GGA PBEsol give each one's binding energy as the difference of two total energies (ΔSCF), without and with a whole core hole. Its electron leaves the cell, the valence electrons relax, and the atoms and the other core electrons are held. The hole has no spin, and there is no spin–orbit coupling. Such an energy holds a constant of the PAW file, so only its shift is given, from a reference in the same supercell. Our own code aligns each cell with the perfect one by its far atoms' core levels, and takes out the potential of a charged defect's images, as Kumagai and Oba's point charges (Phys. Rev. B 89, 195205) in the crystal's calculated static permittivity. Bader charges are from critic2, with the smooth valence density summed in the whole density's basins, so they can differ from all-electron ones. The warm-ups start from neutral atoms' density, which in a charged cell draws a harmless warning from VASP's mixer (BRMIX).", "definitions": "A positive shift is to a higher binding energy. It's that between two peaks of one sample, with one Fermi level, in the limit of few defects. A defect that moves the Fermi level also moves all the peaks together, which isn't counted. A charged defect's own potential is counted, with no screening by free carriers or by a nearby defect of the other sign. The initial-state part is from the Kohn–Sham core level in the ground state, and the screening part is the rest, which is negative where the electrons screen the hole better than at the reference. The final state is the one that an SCF with a closed shell reached, and there are no satellites, widths or intensities. Few atoms lie beside a dilute defect, so a shift doesn't show that its peak could be seen. A small v is a vacancy.", "lab_check": "This method missed its lab check, whose mark was a mean miss of 25%. On 36 shifts of a host's atom with one or two known bonds changed, r²SCAN's mean miss was 0.63 eV, or 56% of the measured shifts' mean size (59% in HSE06 and 52% in PBEsol). Of the 34 that were measured at 0.3 eV or more, it gave 33 the right sign and 1 almost no shift, but it gave the smaller shift of Si–H in silicon the wrong sign. All are lines of O, C, Si, Ge or As, so no metal's line was checked, and none was measured at a lone defect in a bulk crystal. They are of the same bond at a surface, at an interface or in a film, where its strain, screening and charge differ. Our shift was too large in 13 of the 14 where our defect was charged (mostly O–H), and too small in 15 of the 22 where it was neutral. On 6 shifts between two forms of a guest, mostly in heavily doped or implanted samples, r²SCAN's mean miss was 2.55 eV (89%), with every sign right. Most of that miss is from two shifts in SiO₂ between forms of opposite charge, which it made about 2.5 times too large.", "known_error": "In our tests in r²SCAN, a cell about twice as large moved 35 shifts at 16 charged defects by a mean 0.02 eV (1.5% of their mean size) and at most 0.08, and 12 shifts at 6 neutral ones by a mean 0.04 eV (6%) and at most 0.15, at a deep defect in silicon. A cutoff of 600 eV with harder PAW files for the light elements moved 20 shifts by a mean 0.01 eV (0.7%). Like atoms' core levels in the perfect cells differ by up to 0.04 eV, and mostly by under 0.01, so a shift of under 0.1 eV means little. Searching 61 defects again, with three times the random moves, found a lower state at 7 of their 183 stable charges (4%).", "notes": ["In our tests on a few gas molecules, this PAW file for Hf, with its frozen core, made Hf 4f shifts from the HfO₂ molecule's line about 0.3 eV (19%) larger than all-electron ΔSCF's in PySCF.", "In our tests on a few gas molecules, the frozen core of this PAW file for Si made Si 2p shifts about 10% larger than all-electron ΔSCF's in PySCF with bonds to F or Cl, and about 20% with bonds to O."], "lines": [{"line": "Hf 4f", "atom": "Hf1", "which": "the defect's own Hf", "neighbours_in_r²SCAN": "6 O at 2.01 to 2.06 Å", "Bader_charge_in_r²SCAN_e": 2.53, "against": "the line of Hf_Al(+1) in the same crystal", "shift_eV": {"r²SCAN": 0.21, "HSE06": 0.22, "PBEsol": 0.2}, "agreement_between_methods": "The three methods agree on the sign. They span 0.02 eV, or 10% of their mean size.", "parts_in_r²SCAN_eV": {"initial_state": 0.22, "screening": -0.01}, "alignment_and_images_included_in_r²SCAN_eV": 0.12, "reference_sites_in_r²SCAN": [{"neighbours": "6 O at 2.02 Å", "Bader_charge_e": 2.52}]}, {"line": "Si 2p", "atom": "Si2", "which": "the defect's own Si", "neighbours_in_r²SCAN": "6 O at 1.78 to 1.82 Å", "Bader_charge_in_r²SCAN_e": 3.23, "against": "the line of Si_Al(+1) in the same crystal", "shift_eV": {"r²SCAN": 0.08, "HSE06": 0.08, "PBEsol": 0.07}, "agreement_between_methods": "The three methods agree that it's within 0.1 eV of zero. They span 0.01 eV.", "parts_in_r²SCAN_eV": {"initial_state": 0.06, "screening": 0.02}, "alignment_and_images_included_in_r²SCAN_eV": 0.19, "reference_sites_in_r²SCAN": [{"neighbours": "6 O at 1.81 Å", "Bader_charge_e": 3.22}]}, {"line": "O 1s", "atom": "O3", "which": "the O whose bonds the defect changes most, or one of several such, which is on or near a site of its own, 1.8 Å from the nearest part of the defect", "neighbours_in_r²SCAN": "1 Si at 1.78 Å, 1 Hf at 2.06 Å and 4 La at 2.60 to 2.97 Å", "Bader_charge_in_r²SCAN_e": -1.48, "against": "the line of O in the perfect crystal", "shift_eV": {"r²SCAN": 0.97, "HSE06": 1.0, "PBEsol": 0.91}, "agreement_between_methods": "The three methods agree on the sign. They span 0.09 eV, or 9% of their mean size.", "parts_in_r²SCAN_eV": {"initial_state": 1.03, "screening": -0.06}, "alignment_and_images_included_in_r²SCAN_eV": 0.32, "reference_sites_in_r²SCAN": [{"neighbours": "2 Al at 1.90 Å and 4 La at 2.52 to 2.85 Å", "Bader_charge_e": -1.55}]}], "structure_in_r²SCAN": {"shape": "One Hf lies on a 6-fold site of Al, with 6 O at 2.01 to 2.06 Å. One Si lies on a 6-fold site of Al, with 6 O at 1.78 to 1.82 Å. Those two atoms are 3.82 Å apart.", "largest_force_eV_per_Å": 0.02, "triplet_above_the_closed_shell_at_this_structure_and_k_point_eV": 4.65, "nearest_and_most_shifted_atoms": {"columns": "atom, x, y and z (Å from the defect's middle), Bader charge (e), and initial-state shift (eV; Hf 4f, La 3d, O 1s and Si 2p) from its own site in the perfect crystal, or for one of the defect's own atoms from its reference", "rows": ["Hf1 1.355 0.777 -1.100 +2.53 +0.22", "Si2 -1.355 -0.776 1.101 +3.23 +0.06", "O3 -0.196 0.103 0.078 -1.48 +1.03", "O4 -2.528 -1.647 2.127 -1.57 +0.64", "O5 -1.502 0.704 2.138 -1.56 +0.55", "O6 -2.704 -0.175 0.045 -1.56 +0.56", "O7 0.032 -1.366 2.125 -1.56 +0.59", "O8 -1.170 -2.245 0.036 -1.56 +0.59", "O9 2.875 1.410 -2.251 -1.45 +0.66", "O10 1.115 -0.838 -2.281 -1.45 +0.62", "O11 2.669 -0.256 0.024 -1.45 +0.62", "O12 1.592 2.392 0.080 -1.45 +0.64", "O13 0.038 1.813 -2.219 -1.45 +0.64", "La14 -1.323 -0.772 4.379 +2.16 +0.13", "La15 -4.032 0.791 2.184 +2.16 +0.13", "La16 -4.027 -2.335 -0.013 +2.16 +0.14"]}, "references": {"Hf_Al(+1)": "One Hf lies on a 6-fold site of Al, with 6 O at 2.02 Å.", "Si_Al(+1)": "One Si lies on a 6-fold site of Al, with 6 O at 1.81 Å."}, "primitive_cell_Å": ["-2.6844 1.5498 4.3704", "-2.6844 -1.5498 -4.3704", "0.0000 -3.0997 4.3704"], "supercell_matrix": [[-1, 1, -1], [-1, 1, 3], [3, 1, -1]], "nearest_image_Å": 13.1}, "run_times": ["r²SCAN relaxation in VASP, with core levels and a triplet's single point, 3 runs (160 atoms): 1,157 to 2,080 s each on 16 vCPUs (AMD EPYC).", "r²SCAN relaxation of the perfect cell in VASP, with core levels (160 atoms): 335 s on 16 vCPUs (Intel Xeon).", "r²SCAN single point in VASP, and its Bader charges in critic2, 4 runs (160 atoms): 338 to 736 s each on 16 vCPUs (AMD EPYC, Intel Xeon).", "r²SCAN single points without a core hole and with each, in VASP, from a semilocal warm-up, 4 runs (160 atoms): 639 to 2,434 s each on 16 vCPUs (AMD EPYC, Intel Xeon).", "HSE06 single point without a core hole, in VASP, from a semilocal warm-up, 4 runs (160 atoms): 1,702 to 2,750 s each on 16 vCPUs (AMD EPYC).", "HSE06 single point with a core hole, in VASP, from a semilocal warm-up, 6 runs (160 atoms): 1,308 to 2,743 s each on 16 vCPUs (AMD EPYC, Intel Xeon).", "PBEsol single points without a core hole and with each, in VASP, from a semilocal warm-up, 4 runs (160 atoms): 439 to 883 s each on 16 vCPUs (AMD EPYC, Intel Xeon).", "PBEsol single point without a core hole, in VASP, from a semilocal warm-up (160 atoms): 353 s on 16 vCPUs (AMD EPYC)."]}